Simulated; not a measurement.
{"formula": "Ti6NbSb", "space_group": "Amm2", "property": "orbital make-up of the electronic states", "method": {"name": "r²SCAN, with Löwdin's projections of the states", "program": "our DFT code", "known_error": "In our tests on 61 crystals, our DFT code and VASP agreed within 0.05 eV on a centre and 1 point on a share nine times in ten, but another choice of orbitals often changes a share by 10 to 60% of itself, and typically moves a centre by 0.1 eV, or by 0.3 for an early metal's d and 0.7 for a metal's p."}, "notes": ["Our DFT code projects the states on free atoms' orbitals, made orthogonal by Löwdin's method, and our own script averages over energy, so counts and shares are approximate.", "A shell's centre is the mean energy of the middle 80% of its filled states, over all its element's atoms, and its marks are the means around their 10% and 90% points. Its count includes its share of the bonds, so a formally empty shell has one too.", "Energies are from the Fermi level, and states are counted down to −17 eV. A shell may have gaps between its marks, so its centre is a mean and needn't be a level. Weight in a distant band can pull a mark far out, and the centre too.", "Densities of states are of both spins, and are converged to about 5%, except beside narrow peaks and in dips. Those at the Fermi level are averaged over about 0.1 eV, so beside a steep edge they take in its tail.", "The rest of the states lies in shells that aren't named, such as most elements' outer s, or in no orbital, as between the atoms. Most metals' empty p shells aren't projected on, so their neighbours' counts and shares take in part of that weight.", "These states are calculated without spin–orbit coupling, which would split Sb 5p.", "The remaining notes are on the crystal's structure and ground state.", "r²SCAN can give a metal moments that are too large, or that the real one lacks, and can choose the wrong order."], "caution": "The crystal's structure or ground state is in some doubt; see the notes after the results.", "structure": {"cell": {"a": 4.508, "b": 6.71, "c": 9.391}, "sites": [["Ti", "2a", 0, 0, 0], ["Ti", "2b", 0.5, 0, 0.2249], ["Ti", "4d", 0, 0.2275, 0.245], ["Ti", "4e", 0.5, 0.241, 0.483], ["Nb", "2a", 0, 0, 0.4921], ["Sb", "2b", 0.5, 0, 0.7365]], "relaxed_in": "r²SCAN", "starting_structure": "a calculated one from the Alexandria database"}, "values": {"filled_shells": {"Ti 3d": {"electrons_per_atom": 2.9, "centre_eV": -1.21, "lower_mark_eV": -3.0, "upper_mark_eV": -0.3}, "Nb 4d": {"electrons_per_atom": 4.6, "centre_eV": -1.4, "lower_mark_eV": -3.2, "upper_mark_eV": -0.4}, "Sb 5s": {"electrons_per_atom": 1.5, "centre_eV": -10.59, "lower_mark_eV": -10.8, "upper_mark_eV": -7.9}, "Sb 5p": {"electrons_per_atom": 3.8, "centre_eV": -4.05, "lower_mark_eV": -5.3, "upper_mark_eV": -1.7}}, "states_at_the_fermi_level_per_eV_per_atom": 0.8, "mean_states_per_eV_per_atom_in_ranges_from_the_fermi_level": {"−1.5 to 0 eV": 1.35, "−0.3 to 0 eV": 0.94, "0 to 0.3 eV": 0.74, "0 to 1.5 eV": 1.0}, "shares_at_the_fermi_level_percent": {"Ti 3d": 74, "Nb 4d": 10, "Sb 5p": 1, "the rest": 14}, "states_at_the_fermi_level_per_eV_per_atom_of_its_element": {"Ti 3d": 0.79, "Nb 4d": 0.65, "Sb 5s": 0.023, "Sb 5p": 0.086}}, "ground_state": {"method": "r²SCAN", "program": "our DFT code", "energy_above_hull_meV_per_atom": 43, "magnetic_order": "antiferromagnetic"}, "notes_on_the_results": {"notes": ["Within 1.5 eV of the Fermi level the density of states, per eV and atom and averaged over about 0.1 eV, is highest (2.01) at −0.90 eV. It stays above half of that from −1.18 to −0.23 eV. Within 1.5 eV of the Fermi level it is lowest (0.74) at +0.25 eV.", "The remaining notes are on the crystal's structure and ground state.", "In its magnetic order, a distortion strains the crystal by up to 0.2% and shifts atoms by up to 0.02 Å, which is averaged out in the structure that is given."]}, "run_times": {"this_property": ["Our DFT code, r²SCAN single point with density of states (16 atoms, 192 k-points, 1,080-point k-mesh for the density of states, spin-polarised): 6.9 min on 16 vCPUs (AMD EPYC)."]}}